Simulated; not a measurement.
{"formula": "Pb3Bi(PO4)3", "space_group": "Cc", "property": "the gap and the moments in a hybrid functional", "method": {"name": "a hybrid functional, starting from the crystal as relaxed in r²SCAN", "program": "dft", "settings": {"hybrid": "B3LYP"}, "run_in": "B3LYP", "as_run": ["The DFT code calculated the crystal as relaxed in r²SCAN, with no atom moved, in B3LYP, which has 20% exact exchange at every range, with parameters fitted to molecules."], "in_general": "Bands and any moments are made self-consistent in the hybrid from the ground state's magnetic order, with atoms held and without spin–orbit coupling. The less a crystal screens, the more exact exchange it needs. In our tests against 125 nonmagnetic solids' measured gaps, HSE06 was mostly nearer where PBE0 gave under 5 eV, which averaged 0.5 too wide. PBE0 was nearer above. Beyond 6.5 eV both fell short. The DFT code gives the levels and the moments, and our own scripts find the band edges among them.", "caveats": ["Spin–orbit coupling, which is left out, may narrow this gap. In our tests on 266 insulators with bismuth, pooled over methods from PBE and r²SCAN to hybrids and G₀W₀, it took 0.45 eV off the gap in the median, and up to 1.7.", "The real crystal is cubic, with Pb and Bi mixed on one site. This is an ordered model of it."]}, "notes": ["The DFT code calculated the crystal as relaxed in r²SCAN, with no atom moved, in B3LYP, which has 20% exact exchange at every range, with parameters fitted to molecules."], "values": {"band_gap_by_B3LYP_in_eV": 5.48}, "structure": {"cell": {"a": 10.427, "b": 14.722, "c": 9.016, "beta": 125.27}, "sites": [["Pb", "4a", 0, 0.0046, 0], ["Pb", "4a", 0.0809, 0.4289, 0.8598], ["Pb", "4a", 0.108, 0.2524, 0.2051], ["Bi", "4a", 0.3319, 0.168, 0.8545], ["P", "4a", 0.2502, 0.3702, 0.6072], ["P", "4a", 0.3135, 0.0618, 0.4823], ["P", "4a", 0.4455, 0.31, 0.2252], ["O", "4a", 0.0451, 0.1255, 0.6933], ["O", "4a", 0.079, 0.3448, 0.4468], ["O", "4a", 0.1569, 0.0768, 0.2985], ["O", "4a", 0.2546, 0.4041, 0.7708], ["O", "4a", 0.2697, 0.3339, 0.0995], ["O", "4a", 0.2885, 0.073, 0.6358], ["O", "4a", 0.305, 0.4453, 0.5376], ["O", "4a", 0.3518, 0.2837, 0.6595], ["O", "4a", 0.3727, 0.0374, -0.0003], ["O", "4a", 0.44, 0.127, 0.5103], ["O", "4a", 0.4686, 0.2116, 0.1837], ["O", "4a", 0.501, 0.3197, 0.4239]], "relaxed_in": "r²SCAN", "starting_structure": "a calculated one from the Materials Project"}, "notes_on_the_results": {"notes": ["Band gap (B3LYP): 5.48 eV, indirect, from the zone-boundary point k = (1, 0, −0.5) to a point near k = (0.08, 0.5, 0.17). The least direct gap is 5.52 eV, at a point near k = (0.92, 0, −0.53). Spin–orbit coupling, which is left out, may narrow this gap. In our tests on 266 insulators with bismuth, pooled over methods from PBE and r²SCAN to hybrids and G₀W₀, it took 0.45 eV off the gap in the median, and up to 1.7. r²SCAN's own gap is 4.29 eV, and its least direct gap is 4.33 eV. Here k is in the reciprocal axes of the conventional cell."]}, "run_times": {"this_calculation": ["B3LYP single point with band energies (38 atoms, 2×2×2 k-mesh, bands at 2 k-points): 84 s on 16 vCPUs (Intel Xeon)."]}}